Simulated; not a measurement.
{"formula": "SrRuRhSb2", "space_group": "I-4m2", "property": "optical response and colour of a metal", "method": {"name": "r²SCAN", "program": "dft", "known_error": "In our tests on 21 metals, its reflectance near 633 nm missed the measured one by 4 percentage points in the median, but by 19 to 28 in copper, TiN and AuAl₂, and in an earlier test by 38 in VN."}, "notes": ["The spectrum is that of independent particles, without local fields or spin–orbit coupling. The free electrons' damping isn't calculated, but taken as 0.1 eV. The transitions between bands are smeared by 0.1 eV, and their lifetimes, which would smooth peaks and dips, are left out.", "A reflectance is a flat surface's at normal incidence, and the colour is that of its mirror reflection in daylight. They and ε are means over polarisations. The film is free-standing and has that mean ε, and the sunlight is AM1.5G. The sphere is far smaller than the wavelength, and a value for a range is a mean over photon energy. The dip is the lowest clear local minimum from 390 to 750 nm, and its place is only rough.", "The lowest plasmon is taken as the first energy at which ε₁ rises through zero with an ε₂ under 2, or under 5 if that zero is sharp. The strongest peak of energy loss can lie far higher. Over 8 eV ε₁ often grazes zero, so the plasmon can be many eV wide, and another zero could have counted. Its energy hasn't been tested against measurement."], "structure": {"cell": {"a": 4.372, "c": 11.914}, "sites": [["Sr", "2a", 0, 0, 0], ["Ru", "2c", 0, 0.5, 0.25], ["Rh", "2d", 0, 0.5, 0.75], ["Sb", "4e", 0, 0, 0.3664]], "relaxed_in": "r²SCAN", "starting_structure": "a calculated one from the Alexandria database"}, "values": {"unscreened_plasma_energy_of_free_electrons_eV": 3.62, "least_unscreened_plasma_energy_over_polarisations_eV": 3.13, "polarisation_of_plasmon_and_onset": "along c", "lowest_plasmon_eV": 12.03, "interband_onset_eV": null, "reflectance_percent": {"450 nm": 36, "550 nm": 49, "633 nm": 51, "650 nm": 52}, "permittivity_at_633_nm": {"ε1": 0.59, "ε2": 17}, "dip_in_reflectance": {"wavelength_nm": 430, "reflectance_percent": 34}, "interband_ε2": {"0.5 eV": 18, "0.75 eV": 27, "1 eV": 28, "1.25 eV": 19, "1.5 eV": 19, "2 eV": 17, "3 eV": 8.6, "5 eV": 6.5}, "colour_CIELAB": {"L*": 75, "a*": -1, "b*": 13, "C*": 13}, "sunlight_absorbed_by_an_opaque_piece_percent": 48, "daylight_through_a_10_nm_film_percent": 32, "width_of_hyperbolic_range_eV": 0.0, "absorption_of_a_small_sphere_in_water_um2_per_um3": {"400 to 700 nm": 20, "700 to 1350 nm": 6.2}, "mean_interband_ε2_from_800_to_2500_nm": 23}, "ground_state": {"method": "r²SCAN", "program": "dft", "energy_above_hull_meV_per_atom": 57, "magnetic_order": "none"}, "notes_on_the_results": {"notes": ["The free electrons' plasma energy is 3.62 eV (3.1 across c and 4.4 along c). The plasmon is given for light polarised along c, where the crystal conducts best. That polarisation's ε₁ first rises through zero at 2.43 eV, but with an ε₂ of 5.3 that is too damped to count as a plasmon. The lowest zero that is sharp, or has little loss, is the plasmon at 12.03 eV.", "Up to 8 eV, the mean ε₂ of the transitions between bands has a local peak of 32 at 0.9 eV. For light polarised along c, the ε₂ of the transitions between bands is already over 1 at 0.3 eV, the lowest energy that is looked at, so no onset is given. A clear window, in which it stays under 1 just above the plasmon, is looked for only where the plasmon lies under 5 eV.", "At 633 nm, by axis, ε is 2.4 + 21i across c and −3.0 + 9.1i along c. Depending on the polarisation, it reflects 52% across c and 49% along c, a contrast of 3 points.", "Between 0.5 and 5 eV, a small sphere of it in water absorbs with its most prominent peak at 2.68 eV, where its cross-section for each volume is 25 μm² per μm³ and ε is 1.1 + 4.5i for the polarisation that absorbs most. By 5 eV that cross-section has risen further, to 57. The sphere's plasmon needs ε₁ near −3.5 and a small ε₂.", "From 4.65 eV to 8 eV, the highest that is looked at, ε₁ is negative for one polarisation and positive for another, and that is the widest of several such stretches. But to count as hyperbolic it has to be larger in size than ε₂ in both, and no such range is 0.05 eV wide. Within that stretch it comes nearest at 7.80 eV, where ε is 1.8 + 5.8i across c and −2.2 + 4.5i along c."]}, "run_times": {"this_property": ["r²SCAN single point with independent-particle optics (5 atoms, 512 k-points, 86 bands, k·p interpolation between the k-points): 71 s on 4 vCPUs (AMD EPYC)."]}}